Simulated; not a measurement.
{"formula": "AgBr", "space_group": "Fm-3m", "property": "sound speeds, the Debye temperature, and rough estimates of the thermal conductivity", "method": {"name": "Christoffel's equation for sound, starting from the crystal as relaxed in revTPSS", "program": "VASP 6.6.1", "run_in": "revTPSS", "by_quantity": ["Debye temperature, longitudinal speed of sound, transverse speed of sound: revTPSS, from the elastic constants"], "in_general": "The elastic constants, from strained cells in the ground state's own method, give the speeds and the Debye temperature. Cahill's model gives the conductivity of a glass, and Slack's formula a rough one for the crystal, with no scattering calculated and the anharmonicity guessed from Poisson's ratio. In our test on 51 measured crystals, with r²SCAN's elastic constants, Slack's was typically off by a factor of 2.6, either way. The ground state's own program gives the stresses. Our own scripts fit the elastic constants to them, and apply the published formulas."}, "values": {"longitudinal_sound_speed_of_a_polycrystal_in_km/s": 2.93, "shear_sound_speed_of_a_polycrystal_in_km/s": 1.11, "Debye_mean_of_the_sound_speeds_in_km/s": 1.21, "highest_sound_speed_in_any_direction_in_km/s": 3.25, "lowest_sound_speed_in_any_direction_in_km/s": 0.83, "acoustic_impedance_of_a_polycrystal_in_MRayl": 19.2, "Debye_temperature_from_the_elastic_constants_in_K": 125, "least_lattice_thermal_conductivity_at_300_K_by_Cahill's_model_in_W/(m_K)": 0.34, "lattice_thermal_conductivity_at_300_K_by_Slack's_formula_in_W/(m_K)": 0.4}, "structure": {"cell": {"a": 5.748}, "sites": [["Ag", "4a", 0, 0, 0], ["Br", "4b", 0.5, 0.5, 0.5]], "relaxed_in": "revTPSS", "starting_structure": "a measured one from the Crystallography Open Database"}, "notes_on_the_results": {"notes": ["Sound, from the elastic constants by VASP's revTPSS: in a polycrystal 2.93 km/s lengthwise and 1.11 in shear, from a bulk modulus of 45.5 GPa, a shear modulus of 8.2 GPa and a density of 6.57 g/cm³. Its acoustic impedance is 19.2 MRayl.", "The three waves' speeds in km/s are 3.25, 0.83 and 0.83 along a. Over all directions they range from 0.83 to 3.25.", "Debye temperature: 125 K, from a mean speed of 1.21 km/s, which is over the single crystal's directions and weights the slowest waves most.", "Cahill's model gives 0.34 W/(m K) at 300 K for the conductivity that its lattice would have as a glass, which is roughly the least that it could have.", "Slack's formula gives 0.41 W/(m K) at 300 K, for 2 atoms in the primitive cell and a Grüneisen parameter of 2.82, which is only guessed from Poisson's ratio, 0.42. No scattering of phonons was calculated."]}, "run_times": {"this_calculation": ["The learned potential PET-OMat, finite-difference Hessian to precondition DFT's relaxation, 2 runs (2 atoms): 1 s each on 4 vCPUs (AMD EPYC).", "VASP, revTPSS relaxation in a fixed cell for the elastic constants, 2 runs (2 atoms, 10×10×10 k-mesh, 1 step): 36 to 83 s each on 16 vCPUs (AMD EPYC).", "Together these used 32 vCPU-minutes."]}}